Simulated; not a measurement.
{"material": "amorphous Si₅₄Hf₂₅Nb₁₃Ga₈ oxide", "family": "optical oxide films and glasses", "design": {"base": "Si", "second": "Nb", "second_percent": 13, "third": "Ga", "third_percent": 8, "fourth": "Hf", "fourth_percent": 25}, "nominal_atomic_percent": {"Ga": 2.64, "Hf": 8.26, "Nb": 4.3, "O": 66.94, "Si": 17.85}, "method": "One cell of this glass, which learned potentials quenched from the melt and DFT then relaxed. One cell's values scatter about the glass's. Springs kept the hot anions from pairing. So fast a quench leaves more disorder than a real glass has, and the composition may really crystallise or unmix. VASP then calculated the cells in r²SCAN+rVV10 at one k-point, without spin. A cell counts as relaxed if no force is over 0.15 eV/Å. A learned potential proposes how the ions follow a strain or a field, and directions in which it slides are pinned. That can leave one cell's modulus a fifth too high. The moduli are Voigt's averages, an upper bound. Neighbours are counted within 1.32 times the cation's usual distance to its three nearest anions, and their means are over the cations. The mean bond length averages each kind of bond's median. The formation energy is from the elements' crystals and molecules, whose runs had their own cutoff and k-meshes, with no correction. The electrons' responses are plain r²SCAN's. The spectrum is of independent electrons on a finer mesh, with the empty bands raised by HSE06's shift. Tauc's line is fitted where α is 30,000 to 200,000 per cm, and no gap is given where it ends well below the cells' lowest transitions. The index is at 633 nm, from ε∞ in a finite field, with that spectrum's dispersion.", "check_against_measurements": {"summary": "Against measurements on dense films and bulk glasses of oxides and oxynitrides, this method's mean error, and its root-mean-square error in a change, were: density 1% low and 5% (45 cases); Young's modulus 18% low and 21% (29 cases); index 1% high and 3% (34 cases); dielectric constant κ 3% low and 37% (76 cases); Tauc gap 13% low and 23% (31 cases, and 1 with no value). Over amorphous materials of all sorts, they were 1% high and 2% for 50 bond lengths, and 1% high and 13% for 53 coordination numbers. No formation energy or thermal conductivity was compared.", "properties": {"density": {"bar": "met", "least_change_taken_as_resolved": "12%"}, "Young's modulus": {"bar": "missed, with an error in a change of 21% (23% among films), against a bar of 11% and 64% for predicting no change", "least_change_taken_as_resolved": "26%"}, "refractive index": {"bar": "missed, with an error in a change of 4.1% among films, against a bar of 3.5% and 19% for predicting no change", "least_change_taken_as_resolved": "7%"}, "dielectric constant κ": {"bar": "missed, with an error in a change of 37% (45% among films), against a bar of 15% and 90% for predicting no change", "least_change_taken_as_resolved": "57%"}, "Tauc gap": {"bar": "missed, with an error in a change of 23%, against a bar of 9% and 39% for predicting no change", "least_change_taken_as_resolved": "26%"}, "mean bond length": {"bar": "missed, with an error in a change of 2.7% among films, against a bar of 2% and 22% for predicting no change", "least_change_taken_as_resolved": "4%"}, "mean coordination number": {"bar": "missed, with an error in a change of 13% (15% among films), against a bar of 10% and 69% for predicting no change", "least_change_taken_as_resolved": "17%"}}}, "atoms_in_the_cell": {"Ga": 4, "Hf": 8, "Nb": 4, "O": 66, "Si": 17}, "density_g_per_cm3": 4.363, "youngs_modulus_gpa": 87.406, "mean_coordination": 4.697, "mean_bond_length_angstrom": 1.843, "formation_energy_ev_per_atom": -3.014, "static_dielectric_constant": 8.336, "refractive_index": 1.742, "tauc_gap_ev": 4.701, "bulk_modulus_gpa": 47.231, "shear_modulus_gpa": 36.677, "electronic_dielectric_constant": 2.96, "hse06_gap_between_levels_at_gamma_ev": 4.725, "failures": [], "structure_from_the_learned_potential": {"cubic_cell_side_angstrom": 11.134, "positions_angstrom": {"Ga": [[2.196, 5.832, 0.78], [3.507, 0.808, 7.753], [6.612, 10.849, 3.435], [2.492, 7.753, 3.156]], "Hf": [[7.092, 7.164, 4.951], [2.034, 1.255, 2.369], [1.938, 10.973, 10.151], [7.361, 5.718, 11.072], [4.944, 0.16, 0.071], [4.995, 5.035, 2.116], [2.517, 7.788, 7.392], [4.193, 2.341, 4.596]], "Nb": [[3.971, 10.253, 5.009], [5.219, 8.378, 1.966], [10.559, 7.318, 1.294], [0.414, 10.389, 6.939]], "O": [[0.113, 10.578, 10.803], [3.172, 4.55, 1.548], [7.929, 3.387, 4.225], [4.828, 5.113, 7.036], [5.718, 10.363, 1.858], [6.232, 1.397, 4.144], [0.964, 4.747, 3.548], [6.0, 6.999, 1.006], [7.186, 4.748, 1.989], [1.418, 6.195, 7.771], [3.969, 0.123, 9.392], [3.292, 3.828, 9.972], [0.802, 4.203, 6.108], [8.722, 9.591, 10.243], [8.982, 6.49, 0.934], [5.772, 10.026, 4.878], [3.15, 6.662, 10.638], [8.34, 5.897, 4.111], [3.678, 0.725, 3.51], [10.613, 9.683, 8.471], [4.374, 9.042, 0.07], [9.941, 8.51, 2.628], [1.156, 8.423, 4.085], [1.439, 7.365, 1.662], [9.721, 4.162, 2.561], [7.475, 4.52, 7.393], [8.517, 8.514, 4.993], [3.646, 9.331, 6.526], [3.273, 4.355, 5.097], [0.94, 10.849, 2.762], [6.677, 9.272, 8.56], [10.386, 0.774, 6.862], [2.954, 2.533, 7.749], [2.385, 8.877, 9.397], [1.794, 11.077, 7.957], [6.421, 7.336, 6.831], [4.905, 3.393, 3.147], [8.26, 0.2, 8.298], [10.024, 5.123, 7.713], [4.193, 0.806, 6.082], [5.619, 3.307, 8.819], [2.06, 2.465, 4.274], [9.156, 2.677, 8.201], [2.869, 0.305, 0.774], [0.899, 3.898, 8.769], [5.88, 3.018, 6.023], [6.422, 8.148, 3.31], [6.864, 6.806, 9.477], [8.36, 10.557, 3.242], [1.635, 1.745, 9.938], [0.337, 5.292, 1.029], [3.276, 6.865, 5.731], [8.052, 1.527, 6.082], [3.972, 6.87, 2.496], [3.707, 9.177, 3.318], [5.439, 5.802, 4.495], [6.69, 0.025, 10.387], [10.739, 8.083, 10.755], [0.754, 2.704, 1.845], [0.92, 8.608, 6.68], [10.482, 10.099, 4.745], [4.515, 7.745, 8.712], [8.457, 4.576, 9.875], [1.707, 10.742, 5.287], [5.553, 4.627, 0.025], [4.974, 2.117, 0.034]], "Si": [[8.283, 4.583, 3.184], [8.8, 4.25, 8.345], [3.63, 8.079, 10.105], [4.256, 5.62, 5.585], [0.501, 4.902, 7.572], [1.669, 3.97, 4.782], [0.158, 4.144, 2.218], [6.175, 7.747, 8.369], [7.127, 2.344, 5.093], [2.185, 2.999, 9.102], [9.244, 9.396, 3.893], [7.578, 10.341, 9.359], [8.966, 1.308, 7.392], [10.312, 9.52, 10.05], [5.944, 4.004, 7.398], [0.856, 9.993, 4.117], [4.841, 3.452, 10.283]]}}, "structure_relaxed_by_dft": {"cubic_cell_side_angstrom": 11.119, "positions_angstrom": {"Ga": [[2.202, 5.806, 0.766], [3.515, 0.807, 7.752], [6.609, 10.825, 3.438], [2.498, 7.721, 3.171]], "Hf": [[7.081, 7.167, 4.934], [2.037, 1.241, 2.361], [1.93, 10.95, 10.125], [7.352, 5.717, 11.063], [4.935, 0.174, 0.087], [4.997, 5.019, 2.126], [2.51, 7.779, 7.383], [4.175, 2.342, 4.602]], "Nb": [[3.974, 10.238, 5.01], [5.212, 8.374, 1.955], [10.557, 7.296, 1.299], [0.414, 10.379, 6.926]], "O": [[0.123, 10.558, 10.837], [3.174, 4.527, 1.553], [7.909, 3.369, 4.216], [4.804, 5.123, 7.021], [5.697, 10.362, 1.863], [6.204, 1.382, 4.157], [0.959, 4.747, 3.53], [6.009, 7.009, 0.994], [7.172, 4.747, 1.99], [1.431, 6.173, 7.739], [3.977, 0.094, 9.386], [3.273, 3.849, 9.952], [0.779, 4.186, 6.092], [8.715, 9.58, 10.24], [8.974, 6.472, 0.944], [5.778, 9.992, 4.889], [3.153, 6.653, 10.614], [8.326, 5.885, 4.116], [3.665, 0.718, 3.512], [10.634, 9.691, 8.487], [4.371, 9.036, 0.067], [9.94, 8.502, 2.623], [1.154, 8.396, 4.096], [1.446, 7.34, 1.666], [9.706, 4.151, 2.56], [7.454, 4.536, 7.383], [8.518, 8.5, 4.992], [3.636, 9.32, 6.529], [3.256, 4.356, 5.083], [0.946, 10.82, 2.755], [6.67, 9.268, 8.553], [10.376, 0.777, 6.856], [2.961, 2.541, 7.725], [2.377, 8.864, 9.379], [1.806, 11.071, 7.939], [6.401, 7.334, 6.81], [4.903, 3.377, 3.15], [8.258, 0.209, 8.303], [10.003, 5.144, 7.708], [4.204, 0.806, 6.073], [5.6, 3.314, 8.806], [2.046, 2.454, 4.268], [9.141, 2.691, 8.174], [2.865, 0.287, 0.765], [0.882, 3.887, 8.747], [5.862, 3.026, 6.017], [6.434, 8.157, 3.294], [6.855, 6.796, 9.459], [8.362, 10.548, 3.232], [1.649, 1.742, 9.916], [0.334, 5.275, 1.013], [3.26, 6.874, 5.688], [8.028, 1.513, 6.081], [3.985, 6.857, 2.485], [3.713, 9.153, 3.331], [5.431, 5.794, 4.474], [6.679, 0.031, 10.387], [10.728, 8.059, 10.743], [0.752, 2.686, 1.837], [0.904, 8.591, 6.68], [10.479, 10.087, 4.745], [4.51, 7.74, 8.691], [8.436, 4.57, 9.868], [1.726, 10.713, 5.28], [5.545, 4.634, 0.029], [4.943, 2.131, 0.031]], "Si": [[8.271, 4.571, 3.186], [8.782, 4.262, 8.333], [3.631, 8.071, 10.085], [4.241, 5.622, 5.564], [0.487, 4.895, 7.552], [1.651, 3.964, 4.768], [0.155, 4.129, 2.203], [6.169, 7.743, 8.352], [7.106, 2.334, 5.093], [2.18, 3.003, 9.076], [9.242, 9.381, 3.882], [7.57, 10.334, 9.359], [8.954, 1.311, 7.385], [10.309, 9.51, 10.061], [5.924, 4.015, 7.386], [0.863, 9.967, 4.112], [4.823, 3.468, 10.268]]}}, "run_times": ["melt and quench on the learned potential PET-MAD-S 1.6 (with VASP's single points, to correct its pressure), 6 runs (97 to 103 atoms): 6,272 to 8,797 s each on 4 vCPUs (AMD EPYC).", "r²SCAN+rVV10 relaxation in VASP, 6 runs (97 to 103 atoms): 492 to 1,866 s each on 16 vCPUs (AMD EPYC).", "r²SCAN response to a field in VASP, 4 runs (97 to 103 atoms): 1,093 to 3,290 s each on 16 vCPUs (AMD EPYC, Intel Xeon).", "r²SCAN+rVV10 force constants in VASP, 4 runs (97 to 103 atoms): 1,293 to 1,728 s each on 16 vCPUs (AMD EPYC).", "r²SCAN+rVV10 elastic constants in VASP, 6 runs (97 to 103 atoms): 1,619 to 4,148 s each on 16 vCPUs (AMD EPYC).", "HSE06 levels in VASP, 4 runs (97 to 103 atoms): 174 to 272 s each on 16 vCPUs (AMD EPYC, Intel Xeon).", "r²SCAN optical spectrum in VASP, 4 runs (97 to 103 atoms): 524 to 969 s each on 16 vCPUs (AMD EPYC).", "r²SCAN response to a field in VASP (again, by damped steps, as the Born charges had missed their sum rule), 2 runs (97 to 99 atoms): 1,664 to 2,265 s each on 16 vCPUs (AMD EPYC, Intel Xeon)."]}